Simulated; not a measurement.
{"material": "amorphous In₀.₇Er₀.₃O₁.₅ on GaN", "family": "amorphous insulators on GaN and silicon carbide", "design": {"channel": "GaN", "host": "In", "guest": "Er", "share": 0.3, "nitrogen": 0}, "what": "one periodic stack of amorphous In₀.₇Er₀.₃O₁.₅ and GaN(0001), with two interfaces", "formula": "Er14Ga120In32H18N120O78", "method": "Quenched from the melt with the learned potential PET-MAD, and partly relaxed in r²SCAN (our DFT code) with the channel's inner planes held. The barriers use this stack's line-up, HSE06 edges for the channel, and dielectric-dependent PBE0 edges for the vibrating glass. The channel is two mirrored halves, whose backs are capped with hydrogen and face each other across a gap.", "check_against_measurements": {"summary": "Barriers for holes were compared with 18 photoemission values from three groups, mostly of simple oxides on GaN. A change of insulator within one group's values was 0.63 eV off, against 1.03 eV for predicting no change, but among the metal oxides alone it was hardly better than predicting no change. Barriers for electrons failed the same check (1.6 eV off, no better than no change), and oxynitrides, the interface's own dipole and the other properties are unchecked.", "properties": {"barrier for holes": {"bar": "missed, with an error in a change of 0.63 eV, where 0.5 was allowed and predicting no change gives 1.03", "least_change_taken_as_resolved": "0.65 eV"}}, "failed": {"barrier for electrons": "an error in a change of 1.63 eV, against a bar of 0.50 and 1.60 for predicting no change"}}, "known_limit": "Against 12 measured cases on GaN and SiC, ten of this method's conduction edges were within about 0.8 eV, as often high as low. MgO's was about 3 eV too low, and that of an oxide of Al and Ti 1.5 eV too high. So a change in the barrier for electrons between insulators was no better than predicting none. Where our DFT code holds a lanthanide's 4f shell in the core, it uses pslibrary's PAW files with an added f projector. That projector was set by agreement with VASP, so a repeat in VASP isn't wholly independent.", "caveats": ["The learned potential treated Er as Y. DFT has Er with its 4f shell in the core, so the edges leave out any 4f levels.", "By our own rule, a cell is partly crystallised if its cations' strongest Bragg peak is over half a perfect crystal's. Glassy ones have 0.15 to 0.4 of it, and some lie between.", "The hybrid's gaps of these glasses can miss those of real films by about 2 eV either way. Silica's is 9.9 eV against a measured 8.9 (Afanas'ev and Stesmans, 2000), and MgO's barriers on GaN are 2.3 eV for holes and 0.1 for electrons, against a measured 1.2 and 2.8 (Supardan and colleagues, 2019)."], "quench_ps": 13.8, "partly_crystallised": false, "strongest_bragg_peak_of_the_cations": 0.238, "barriers_ev": {"electrons": -1.064, "holes": 1.256}, "r2scan_gap_at_one_k_point_ev": 1.763, "largest_force_left_ev_angstrom": 0.099, "structure_from_learned_potential": {"lattice_angstrom": [[9.567, 5.524, 0.0], [-9.567, 5.524, 0.0], [0.0, 0.0, 47.467]], "sites_fractional": [["Ga", 0.0035, 0.5021, 0.592], ["Ga", 0.1731, 0.839, 0.5914], ["Ga", 0.0015, 0.9986, 0.5909], ["Ga", 0.1712, 0.3374, 0.5912], ["Ga", 0.3332, 0.6663, 0.591], ["Ga", 0.3361, 0.1684, 0.5918], ["Ga", 0.5029, 0.5018, 0.5918], ["Ga", 0.6722, 0.8356, 0.589], ["Ga", 0.5021, 0.0038, 0.59], ["Ga", 0.6683, 0.3341, 0.5916], ["Ga", 0.8381, 0.6692, 0.5911], ["Ga", 0.8351, 0.1705, 0.5913], ["N", 0.1681, 0.6677, 0.5777], ["N", 0.3373, 0.0046, 0.5769], ["N", 0.1685, 0.1685, 0.5783], ["N", 0.3373, 0.502, 0.5776], ["N", 0.5013, 0.8342, 0.5778], ["N", 0.5033, 0.3359, 0.5777], ["N", 0.6704, 0.6664, 0.5775], ["N", 0.837, 0.0047, 0.5771], ["N", 0.6694, 0.1697, 0.5773], ["N", 0.8362, 0.501, 0.5784], ["N", 0.0027, 0.8337, 0.5772], ["N", 0.0045, 0.3373, 0.5778], ["Ga", 0.1665, 0.6666, 0.5368], ["Ga", 0.3336, 0.0008, 0.5364], ["Ga", 0.1671, 0.167, 0.5369], ["Ga", 0.334, 0.5002, 0.5366], ["Ga", 0.4997, 0.8333, 0.5365], ["Ga", 0.5004, 0.3335, 0.5368], ["Ga", 0.667, 0.6658, 0.5365], ["Ga", 0.8343, 0.0013, 0.5363], ["Ga", 0.6673, 0.1674, 0.5364], ["Ga", 0.8338, 0.5, 0.5369], ["Ga", 0.0004, 0.8333, 0.5365], ["Ga", 0.0008, 0.3341, 0.5368], ["N", 0.0, 0.5, 0.5229], ["N", 0.1667, 0.8333, 0.5229], ["N", 0.0, 0.0, 0.5229], ["N", 0.1667, 0.3333, 0.5229], ["N", 0.3333, 0.6667, 0.5229], ["N", 0.3333, 0.1667, 0.5229], ["N", 0.5, 0.5, 0.5229], ["N", 0.6667, 0.8333, 0.5229], ["N", 0.5, 0.0, 0.5229], ["N", 0.6667, 0.3333, 0.5229], ["N", 0.8333, 0.6667, 0.5229], ["N", 0.8333, 0.1667, 0.5229], ["Ga", 0.0, 0.5, 0.4817], ["Ga", 0.1667, 0.8333, 0.4817], ["Ga", 0.0, 0.0, 0.4817], ["Ga", 0.1667, 0.3333, 0.4817], ["Ga", 0.3333, 0.6667, 0.4817], ["Ga", 0.3333, 0.1667, 0.4817], ["Ga", 0.5, 0.5, 0.4817], ["Ga", 0.6667, 0.8333, 0.4817], ["Ga", 0.5, 0.0, 0.4817], ["Ga", 0.6667, 0.3333, 0.4817], ["Ga", 0.8333, 0.6667, 0.4817], ["Ga", 0.8333, 0.1667, 0.4817], ["N", 0.1667, 0.6667, 0.4682], ["N", 0.3333, 1.0, 0.4682], ["N", 0.1667, 0.1667, 0.4682], ["N", 0.3333, 0.5, 0.4682], ["N", 0.5, 0.8333, 0.4682], ["N", 0.5, 0.3333, 0.4682], ["N", 0.6667, 0.6667, 0.4682], ["N", 0.8333, 1.0, 0.4682], ["N", 0.6667, 0.1667, 0.4682], ["N", 0.8333, 0.5, 0.4682], ["N", 0.0, 0.8333, 0.4682], ["N", 1.0, 0.3333, 0.4682], ["Ga", 0.1667, 0.6667, 0.4269], ["Ga", 0.3333, 1.0, 0.4269], ["Ga", 0.1667, 0.1667, 0.4269], ["Ga", 0.3333, 0.5, 0.4269], ["Ga", 0.5, 0.8333, 0.4269], ["Ga", 0.5, 0.3333, 0.4269], ["Ga", 0.6667, 0.6667, 0.4269], ["Ga", 0.8333, 1.0, 0.4269], ["Ga", 0.6667, 0.1667, 0.4269], ["Ga", 0.8333, 0.5, 0.4269], ["Ga", 0.0, 0.8333, 0.4269], ["Ga", 1.0, 0.3333, 0.4269], ["N", 0.0, 0.5, 0.4135], ["N", 0.1667, 0.8333, 0.4135], ["N", 0.0, 0.0, 0.4135], ["N", 0.1667, 0.3333, 0.4135], ["N", 0.3333, 0.6667, 0.4135], ["N", 0.3333, 0.1667, 0.4135], ["N", 0.5, 0.5, 0.4135], ["N", 0.6667, 0.8333, 0.4135], ["N", 0.5, 0.0, 0.4135], ["N", 0.6667, 0.3333, 0.4135], ["N", 0.8333, 0.6667, 0.4135], ["N", 0.8333, 0.1667, 0.4135], ["Ga", 0.0, 0.5, 0.3722], ["Ga", 0.1667, 0.8333, 0.3722], ["Ga", 0.0, 0.0, 0.3722], ["Ga", 0.1667, 0.3333, 0.3722], ["Ga", 0.3333, 0.6667, 0.3722], ["Ga", 0.3333, 0.1667, 0.3722], ["Ga", 0.5, 0.5, 0.3722], ["Ga", 0.6667, 0.8333, 0.3722], ["Ga", 0.5, 0.0, 0.3722], ["Ga", 0.6667, 0.3333, 0.3722], ["Ga", 0.8333, 0.6667, 0.3722], ["Ga", 0.8333, 0.1667, 0.3722], ["N", 0.1667, 0.6667, 0.3587], ["N", 0.3333, 1.0, 0.3587], ["N", 0.1667, 0.1667, 0.3587], ["N", 0.3333, 0.5, 0.3587], ["N", 0.5, 0.8333, 0.3587], ["N", 0.5, 0.3333, 0.3587], ["N", 0.6667, 0.6667, 0.3587], ["N", 0.8333, 1.0, 0.3587], ["N", 0.6667, 0.1667, 0.3587], ["N", 0.8333, 0.5, 0.3587], ["N", 0.0, 0.8333, 0.3587], ["N", 1.0, 0.3333, 0.3587], ["H", 0.3333, 1.0, 0.3373], ["H", 0.1667, 0.1667, 0.3373], ["H", 0.3333, 0.5, 0.3373], ["H", 0.5, 0.8333, 0.3373], ["H", 0.6667, 0.6667, 0.3373], ["H", 0.6667, 0.1667, 0.3373], ["H", 0.8333, 0.5, 0.3373], ["H", 0.0, 0.8333, 0.3373], ["H", 1.0, 0.3333, 0.3373], ["Ga", 0.9982, 0.5019, 0.0006], ["Ga", 0.163, 0.83, 0.9992], ["Ga", 0.0008, 0.9974, 0.0005], ["Ga", 0.1647, 0.3303, 0.0007], ["Ga", 0.3323, 0.6627, 0.0012], ["Ga", 0.33, 0.1627, 0.9989], ["Ga", 0.4983, 0.4966, 0.0002], ["Ga", 0.6613, 0.8273, 0.0011], ["Ga", 0.4971, 0.9955, 1.0], ["Ga", 0.6646, 0.3293, 0.0002], ["Ga", 0.8298, 0.6633, 0.9985], ["Ga", 0.8307, 0.1648, 0.0001], ["N", 0.1661, 0.666, 0.0138], ["N", 0.3295, 0.9972, 0.0132], ["N", 0.1655, 0.1642, 0.0138], ["N", 0.3322, 0.4956, 0.014], ["N", 0.4984, 0.8309, 0.0145], ["N", 0.4961, 0.3292, 0.0132], ["N", 0.6643, 0.6623, 0.0136], ["N", 0.8313, 0.9969, 0.0129], ["N", 0.6646, 0.1628, 0.0136], ["N", 0.83, 0.4979, 0.0136], ["N", 0.9961, 0.8285, 0.0133], ["N", 0.9978, 0.3327, 0.0132], ["Ga", 0.1667, 0.667, 0.0546], ["Ga", 0.3327, 0.9997, 0.0542], ["Ga", 0.1671, 0.1664, 0.0546], ["Ga", 0.3336, 0.4995, 0.0548], ["Ga", 0.5, 0.8335, 0.055], ["Ga", 0.4992, 0.3325, 0.0543], ["Ga", 0.6668, 0.6658, 0.0546], ["Ga", 0.8333, 0.9998, 0.0544], ["Ga", 0.6664, 0.1661, 0.0545], ["Ga", 0.8328, 0.5, 0.0545], ["Ga", 0.9995, 0.8322, 0.0543], ["Ga", 0.9998, 0.3334, 0.0545], ["N", 0.0, 0.5, 0.0682], ["N", 0.1667, 0.8333, 0.0682], ["N", 0.0, 0.0, 0.0682], ["N", 0.1667, 0.3333, 0.0682], ["N", 0.3333, 0.6667, 0.0682], ["N", 0.3333, 0.1667, 0.0682], ["N", 0.5, 0.5, 0.0682], ["N", 0.6667, 0.8333, 0.0682], ["N", 0.5, 0.0, 0.0682], ["N", 0.6667, 0.3333, 0.0682], ["N", 0.8333, 0.6667, 0.0682], ["N", 0.8333, 0.1667, 0.0682], ["Ga", 0.0, 0.5, 0.1094], ["Ga", 0.1667, 0.8333, 0.1094], ["Ga", 0.0, 0.0, 0.1094], ["Ga", 0.1667, 0.3333, 0.1094], ["Ga", 0.3333, 0.6667, 0.1094], ["Ga", 0.3333, 0.1667, 0.1094], ["Ga", 0.5, 0.5, 0.1094], ["Ga", 0.6667, 0.8333, 0.1094], ["Ga", 0.5, 0.0, 0.1094], ["Ga", 0.6667, 0.3333, 0.1094], ["Ga", 0.8333, 0.6667, 0.1094], ["Ga", 0.8333, 0.1667, 0.1094], ["N", 0.1667, 0.6667, 0.1229], ["N", 0.3333, 1.0, 0.1229], ["N", 0.1667, 0.1667, 0.1229], ["N", 0.3333, 0.5, 0.1229], ["N", 0.5, 0.8333, 0.1229], ["N", 0.5, 0.3333, 0.1229], ["N", 0.6667, 0.6667, 0.1229], ["N", 0.8333, 1.0, 0.1229], ["N", 0.6667, 0.1667, 0.1229], ["N", 0.8333, 0.5, 0.1229], ["N", 0.0, 0.8333, 0.1229], ["N", 1.0, 0.3333, 0.1229], ["Ga", 0.1667, 0.6667, 0.1641], ["Ga", 0.3333, 1.0, 0.1641], ["Ga", 0.1667, 0.1667, 0.1641], ["Ga", 0.3333, 0.5, 0.1641], ["Ga", 0.5, 0.8333, 0.1641], ["Ga", 0.5, 0.3333, 0.1641], ["Ga", 0.6667, 0.6667, 0.1641], ["Ga", 0.8333, 1.0, 0.1641], ["Ga", 0.6667, 0.1667, 0.1641], ["Ga", 0.8333, 0.5, 0.1641], ["Ga", 0.0, 0.8333, 0.1641], ["Ga", 1.0, 0.3333, 0.1641], ["N", 0.0, 0.5, 0.1776], ["N", 0.1667, 0.8333, 0.1776], ["N", 0.0, 0.0, 0.1776], ["N", 0.1667, 0.3333, 0.1776], ["N", 0.3333, 0.6667, 0.1776], ["N", 0.3333, 0.1667, 0.1776], ["N", 0.5, 0.5, 0.1776], ["N", 0.6667, 0.8333, 0.1776], ["N", 0.5, 0.0, 0.1776], ["N", 0.6667, 0.3333, 0.1776], ["N", 0.8333, 0.6667, 0.1776], ["N", 0.8333, 0.1667, 0.1776], ["Ga", 0.0, 0.5, 0.2189], ["Ga", 0.1667, 0.8333, 0.2189], ["Ga", 0.0, 0.0, 0.2189], ["Ga", 0.1667, 0.3333, 0.2189], ["Ga", 0.3333, 0.6667, 0.2189], ["Ga", 0.3333, 0.1667, 0.2189], ["Ga", 0.5, 0.5, 0.2189], ["Ga", 0.6667, 0.8333, 0.2189], ["Ga", 0.5, 0.0, 0.2189], ["Ga", 0.6667, 0.3333, 0.2189], ["Ga", 0.8333, 0.6667, 0.2189], ["Ga", 0.8333, 0.1667, 0.2189], ["N", 0.1667, 0.6667, 0.2323], ["N", 0.3333, 1.0, 0.2323], ["N", 0.1667, 0.1667, 0.2323], ["N", 0.3333, 0.5, 0.2323], ["N", 0.5, 0.8333, 0.2323], ["N", 0.5, 0.3333, 0.2323], ["N", 0.6667, 0.6667, 0.2323], ["N", 0.8333, 1.0, 0.2323], ["N", 0.6667, 0.1667, 0.2323], ["N", 0.8333, 0.5, 0.2323], ["N", 0.0, 0.8333, 0.2323], ["N", 1.0, 0.3333, 0.2323], ["H", 0.3333, 1.0, 0.2538], ["H", 0.1667, 0.1667, 0.2538], ["H", 0.3333, 0.5, 0.2538], ["H", 0.5, 0.8333, 0.2538], ["H", 0.6667, 0.6667, 0.2538], ["H", 0.6667, 0.1667, 0.2538], ["H", 0.8333, 0.5, 0.2538], ["H", 0.0, 0.8333, 0.2538], ["H", 1.0, 0.3333, 0.2538], ["In", 0.0019, 0.3471, 0.943], ["In", 0.6625, 0.4776, 0.9374], ["O", 0.6917, 0.678, 0.6807], ["O", 0.8252, 0.1607, 0.8618], ["Er", 0.7865, 0.3313, 0.8786], ["In", 0.205, 0.5304, 0.8861], ["O", 0.4934, 0.8015, 0.906], ["O", 0.5357, 0.9039, 0.7833], ["O", 0.152, 0.6653, 0.9073], ["O", 0.0957, 0.1045, 0.7297], ["O", 0.2033, 0.8899, 0.7373], ["In", 0.9025, 0.2011, 0.8222], ["O", 0.3249, 0.4874, 0.689], ["Er", 0.3945, 0.8487, 0.8207], ["Er", 0.1634, 0.8375, 0.8763], ["O", 0.6906, 0.6091, 0.809], ["O", 0.5144, 0.008, 0.6291], ["O", 0.8144, 0.4885, 0.9101], ["In", 0.0778, 0.5967, 0.8227], ["O", 0.9936, 0.8221, 0.6844], ["In", 0.7042, 0.0448, 0.704], ["O", 0.319, 0.1595, 0.9594], ["O", 0.1828, 0.1942, 0.681], ["O", 0.3424, 0.6616, 0.9631], ["O", 0.1535, 0.6585, 0.681], ["In", 0.6543, 0.9742, 0.8833], ["O", 0.0149, 0.8269, 0.9068], ["In", 0.1498, 0.9943, 0.9336], ["Er", 0.9991, 0.1595, 0.6538], ["Er", 0.5196, 0.644, 0.711], ["Er", 0.2306, 0.3496, 0.809], ["O", 0.9891, 0.9895, 0.6293], ["O", 0.4205, 0.6402, 0.8106], ["O", 0.6489, 0.3154, 0.9621], ["O", 0.6744, 0.8302, 0.6276], ["O", 0.4817, 0.9853, 0.9619], ["O", 0.84, 0.1641, 0.9606], ["In", 0.1856, 0.5143, 0.6579], ["In", 0.1651, 0.0126, 0.7016], ["Er", 0.0461, 0.7852, 0.7723], ["O", 0.3749, 0.2812, 0.8225], ["O", 0.5768, 0.8584, 0.845], ["O", 0.5989, 0.3395, 0.7649], ["In", 0.3118, 0.822, 0.7009], ["In", 0.4977, 0.6651, 0.9369], ["Er", 0.6621, 0.7954, 0.7959], ["O", 0.3836, 0.0308, 0.7981], ["O", 0.0884, 0.8164, 0.8201], ["O", 0.1835, 0.1739, 0.9047], ["O", 0.6253, 0.6123, 0.8737], ["In", 0.0388, 0.7056, 0.6517], ["O", 0.8359, 0.0009, 0.6809], ["O", 0.8517, 0.1939, 0.6295], ["O", 0.735, 0.2272, 0.8054], ["In", 0.4852, 0.1442, 0.6547], ["In", 0.8419, 0.3393, 0.6571], ["O", 0.3374, 0.6642, 0.6303], ["O", 0.9149, 0.5393, 0.8508], ["In", 0.5124, 0.8362, 0.6454], ["O", 0.2446, 0.6959, 0.8531], ["O", 0.8198, 0.6511, 0.9596], ["O", 0.8378, 0.9941, 0.9019], ["O", 0.6149, 0.3384, 0.8529], ["In", 0.339, 0.6225, 0.7691], ["In", 0.9803, 0.6548, 0.9333], ["O", 0.639, 0.1395, 0.9006], ["In", 0.6665, 0.5018, 0.654], ["In", 0.2007, 0.0478, 0.8195], ["In", 0.3909, 0.9379, 0.7584], ["Er", 0.55, 0.2561, 0.8073], ["O", 0.5004, 0.4967, 0.96], ["O", 0.812, 0.4869, 0.6829], ["O", 0.8488, 0.1285, 0.7386], ["O", 0.5567, 0.6658, 0.7581], ["O", 0.3417, 0.5043, 0.9131], ["O", 0.3123, 0.9749, 0.9118], ["In", 0.685, 0.5581, 0.7661], ["In", 0.7076, 0.1092, 0.7705], ["O", 0.8216, 0.0295, 0.7947], ["In", 0.8293, 0.8402, 0.6549], ["O", 0.5218, 0.8465, 0.6887], ["O", 0.672, 0.3335, 0.6312], ["O", 0.3465, 0.0153, 0.6875], ["O", 0.505, 0.3246, 0.6792], ["Er", 0.617, 0.3127, 0.717], ["O", 0.3499, 0.1816, 0.6301], ["O", 0.9978, 0.5088, 0.9616], ["O", 0.0157, 0.3396, 0.6813], ["O", 0.3764, 0.7537, 0.735], ["O", 0.0025, 0.9964, 0.9615], ["O", 0.1511, 0.8222, 0.9601], ["O", 0.6334, 0.5241, 0.7232], ["O", 0.5049, 0.4998, 0.6309], ["In", 0.4774, 0.6406, 0.8547], ["O", 0.2966, 0.4437, 0.8572], ["O", 0.0753, 0.1704, 0.8406], ["O", 0.8919, 0.6067, 0.749], ["O", 0.5724, 0.0902, 0.7363], ["O", 0.0626, 0.4055, 0.8142], ["O", 0.6719, 0.1923, 0.683], ["Er", 0.3839, 0.2778, 0.8699], ["O", 0.0083, 0.5102, 0.6321], ["In", 0.0104, 0.1609, 0.8819], ["In", 0.741, 0.5629, 0.8486], ["Er", 0.508, 0.1489, 0.933], ["In", 0.8279, 0.9825, 0.9441], ["O", 0.2173, 0.7114, 0.7875], ["Er", 0.3261, 0.81, 0.9361], ["In", 0.3451, 0.3385, 0.6555], ["O", 0.0142, 0.3489, 0.8993], ["O", 0.2904, 0.0479, 0.8573], ["O", 0.1359, 0.1275, 0.7883], ["O", 0.4869, 0.3282, 0.9127], ["O", 0.6602, 0.8176, 0.9618], ["O", 0.1814, 0.3491, 0.631], ["Er", 0.1422, 0.3134, 0.717], ["In", 0.9594, 0.038, 0.7625], ["O", 0.1912, 0.8544, 0.6288], ["In", 0.8465, 0.6547, 0.7092], ["In", 0.3146, 0.3287, 0.9361], ["O", 0.2315, 0.4146, 0.759], ["O", 0.864, 0.8232, 0.769], ["O", 0.8442, 0.67, 0.6313], ["O", 0.1588, 0.3264, 0.9618]]}, "structure_after_r2scan": {"lattice_angstrom": [[9.567, 5.524, 0.0], [-9.567, 5.524, 0.0], [0.0, 0.0, 47.467]], "sites_fractional": [["Ga", 0.0027, 0.5019, 0.5918], ["Ga", 0.1698, 0.8374, 0.5923], ["Ga", 0.0003, 0.9987, 0.5911], ["Ga", 0.1688, 0.3366, 0.5909], ["Ga", 0.3317, 0.6651, 0.5906], ["Ga", 0.3337, 0.1675, 0.591], ["Ga", 0.5009, 0.5014, 0.5912], ["Ga", 0.6712, 0.8353, 0.5893], ["Ga", 0.5004, 0.0028, 0.5899], ["Ga", 0.6674, 0.334, 0.591], ["Ga", 0.8362, 0.6703, 0.5907], ["Ga", 0.8334, 0.1699, 0.5914], ["N", 0.1672, 0.668, 0.5778], ["N", 0.3346, 0.0023, 0.5773], ["N", 0.1667, 0.1682, 0.5781], ["N", 0.3351, 0.5009, 0.5773], ["N", 0.5004, 0.8339, 0.578], ["N", 0.502, 0.3352, 0.5775], ["N", 0.6682, 0.6666, 0.5773], ["N", 0.8356, 0.0044, 0.5773], ["N", 0.6677, 0.1688, 0.5773], ["N", 0.8354, 0.5015, 0.5784], ["N", 0.0018, 0.8345, 0.5773], ["N", 0.0021, 0.3362, 0.5778], ["Ga", 0.1664, 0.6669, 0.5368], ["Ga", 0.333, 0.0001, 0.5364], ["Ga", 0.1666, 0.1668, 0.5367], ["Ga", 0.3336, 0.5, 0.5363], ["Ga", 0.4998, 0.8333, 0.5365], ["Ga", 0.5003, 0.3335, 0.5366], ["Ga", 0.6668, 0.6661, 0.5363], ["Ga", 0.8342, 0.0012, 0.5364], ["Ga", 0.6671, 0.1671, 0.5363], ["Ga", 0.8338, 0.5002, 0.5368], ["Ga", 0.0005, 0.8336, 0.5365], ["Ga", 0.0004, 0.3339, 0.5367], ["N", 0.0, 0.5, 0.5229], ["N", 0.1667, 0.8333, 0.5229], ["N", 0.0, 0.0, 0.5229], ["N", 0.1667, 0.3333, 0.5229], ["N", 0.3333, 0.6667, 0.5229], ["N", 0.3333, 0.1667, 0.5229], ["N", 0.5, 0.5, 0.5229], ["N", 0.6667, 0.8333, 0.5229], ["N", 0.5, 0.0, 0.5229], ["N", 0.6667, 0.3333, 0.5229], ["N", 0.8333, 0.6667, 0.5229], ["N", 0.8333, 0.1667, 0.5229], ["Ga", 0.0, 0.5, 0.4817], ["Ga", 0.1667, 0.8333, 0.4817], ["Ga", 0.0, 0.0, 0.4817], ["Ga", 0.1667, 0.3333, 0.4817], ["Ga", 0.3333, 0.6667, 0.4817], ["Ga", 0.3333, 0.1667, 0.4817], ["Ga", 0.5, 0.5, 0.4817], ["Ga", 0.6667, 0.8333, 0.4817], ["Ga", 0.5, 0.0, 0.4817], ["Ga", 0.6667, 0.3333, 0.4817], ["Ga", 0.8333, 0.6667, 0.4817], ["Ga", 0.8333, 0.1667, 0.4817], ["N", 0.1667, 0.6667, 0.4682], ["N", 0.3333, 1.0, 0.4682], ["N", 0.1667, 0.1667, 0.4682], ["N", 0.3333, 0.5, 0.4682], ["N", 0.5, 0.8333, 0.4682], ["N", 0.5, 0.3333, 0.4682], ["N", 0.6667, 0.6667, 0.4682], ["N", 0.8333, 1.0, 0.4682], ["N", 0.6667, 0.1667, 0.4682], ["N", 0.8333, 0.5, 0.4682], ["N", 0.0, 0.8333, 0.4682], ["N", 1.0, 0.3333, 0.4682], ["Ga", 0.1667, 0.6667, 0.4269], ["Ga", 0.3333, 1.0, 0.4269], ["Ga", 0.1667, 0.1667, 0.4269], ["Ga", 0.3333, 0.5, 0.4269], ["Ga", 0.5, 0.8333, 0.4269], ["Ga", 0.5, 0.3333, 0.4269], ["Ga", 0.6667, 0.6667, 0.4269], ["Ga", 0.8333, 1.0, 0.4269], ["Ga", 0.6667, 0.1667, 0.4269], ["Ga", 0.8333, 0.5, 0.4269], ["Ga", 0.0, 0.8333, 0.4269], ["Ga", 1.0, 0.3333, 0.4269], ["N", 0.0, 0.5, 0.4135], ["N", 0.1667, 0.8333, 0.4135], ["N", 0.0, 0.0, 0.4135], ["N", 0.1667, 0.3333, 0.4135], ["N", 0.3333, 0.6667, 0.4135], ["N", 0.3333, 0.1667, 0.4135], ["N", 0.5, 0.5, 0.4135], ["N", 0.6667, 0.8333, 0.4135], ["N", 0.5, 0.0, 0.4135], ["N", 0.6667, 0.3333, 0.4135], ["N", 0.8333, 0.6667, 0.4135], ["N", 0.8333, 0.1667, 0.4135], ["Ga", 0.0, 0.5, 0.3722], ["Ga", 0.1667, 0.8333, 0.3722], ["Ga", 0.0, 0.0, 0.3722], ["Ga", 0.1667, 0.3333, 0.3722], ["Ga", 0.3333, 0.6667, 0.3722], ["Ga", 0.3333, 0.1667, 0.3722], ["Ga", 0.5, 0.5, 0.3722], ["Ga", 0.6667, 0.8333, 0.3722], ["Ga", 0.5, 0.0, 0.3722], ["Ga", 0.6667, 0.3333, 0.3722], ["Ga", 0.8333, 0.6667, 0.3722], ["Ga", 0.8333, 0.1667, 0.3722], ["N", 0.1667, 0.6667, 0.3587], ["N", 0.3333, 1.0, 0.3587], ["N", 0.1667, 0.1667, 0.3587], ["N", 0.3333, 0.5, 0.3587], ["N", 0.5, 0.8333, 0.3587], ["N", 0.5, 0.3333, 0.3587], ["N", 0.6667, 0.6667, 0.3587], ["N", 0.8333, 1.0, 0.3587], ["N", 0.6667, 0.1667, 0.3587], ["N", 0.8333, 0.5, 0.3587], ["N", 0.0, 0.8333, 0.3587], ["N", 1.0, 0.3333, 0.3587], ["H", 0.3333, 1.0, 0.3373], ["H", 0.1667, 0.1667, 0.3373], ["H", 0.3333, 0.5, 0.3373], ["H", 0.5, 0.8333, 0.3373], ["H", 0.6667, 0.6667, 0.3373], ["H", 0.6667, 0.1667, 0.3373], ["H", 0.8333, 0.5, 0.3373], ["H", 0.0, 0.8333, 0.3373], ["H", 1.0, 0.3333, 0.3373], ["Ga", 0.9992, 0.5029, 0.0007], ["Ga", 0.1639, 0.8314, 0.9995], ["Ga", 0.0015, 0.9985, 0.0005], ["Ga", 0.1659, 0.3316, 0.0002], ["Ga", 0.3327, 0.6638, 0.0016], ["Ga", 0.331, 0.1643, 0.9987], ["Ga", 0.4995, 0.4976, 0.0001], ["Ga", 0.6628, 0.8289, 0.0016], ["Ga", 0.498, 0.9976, 0.0003], ["Ga", 0.6653, 0.3305, 0.0001], ["Ga", 0.8303, 0.6639, 0.9985], ["Ga", 0.832, 0.1667, 0.0002], ["N", 0.1667, 0.6673, 0.0139], ["N", 0.3302, 0.9988, 0.0132], ["N", 0.1664, 0.1656, 0.0135], ["N", 0.3332, 0.4964, 0.0138], ["N", 0.4994, 0.8325, 0.0145], ["N", 0.497, 0.3304, 0.0131], ["N", 0.6652, 0.6631, 0.0136], ["N", 0.8327, 0.9987, 0.0129], ["N", 0.6659, 0.1644, 0.0136], ["N", 0.8309, 0.4989, 0.0135], ["N", 0.9966, 0.8295, 0.0132], ["N", 0.9995, 0.334, 0.0131], ["Ga", 0.1667, 0.6672, 0.0548], ["Ga", 0.3327, 0.0, 0.0543], ["Ga", 0.1673, 0.1667, 0.0545], ["Ga", 0.3336, 0.4993, 0.0548], ["Ga", 0.5, 0.8337, 0.0551], ["Ga", 0.4992, 0.3327, 0.0543], ["Ga", 0.6668, 0.6658, 0.0546], ["Ga", 0.8335, 0.0001, 0.0545], ["Ga", 0.6665, 0.1664, 0.0546], ["Ga", 0.8328, 0.5001, 0.0545], ["Ga", 0.9994, 0.8323, 0.0543], ["Ga", 0.0001, 0.3337, 0.0545], ["N", 0.0, 0.5, 0.0682], ["N", 0.1667, 0.8333, 0.0682], ["N", 0.0, 0.0, 0.0682], ["N", 0.1667, 0.3333, 0.0682], ["N", 0.3333, 0.6667, 0.0682], ["N", 0.3333, 0.1667, 0.0682], ["N", 0.5, 0.5, 0.0682], ["N", 0.6667, 0.8333, 0.0682], ["N", 0.5, 0.0, 0.0682], ["N", 0.6667, 0.3333, 0.0682], ["N", 0.8333, 0.6667, 0.0682], ["N", 0.8333, 0.1667, 0.0682], ["Ga", 0.0, 0.5, 0.1094], ["Ga", 0.1667, 0.8333, 0.1094], ["Ga", 0.0, 0.0, 0.1094], ["Ga", 0.1667, 0.3333, 0.1094], ["Ga", 0.3333, 0.6667, 0.1094], ["Ga", 0.3333, 0.1667, 0.1094], ["Ga", 0.5, 0.5, 0.1094], ["Ga", 0.6667, 0.8333, 0.1094], ["Ga", 0.5, 0.0, 0.1094], ["Ga", 0.6667, 0.3333, 0.1094], ["Ga", 0.8333, 0.6667, 0.1094], ["Ga", 0.8333, 0.1667, 0.1094], ["N", 0.1667, 0.6667, 0.1229], ["N", 0.3333, 1.0, 0.1229], ["N", 0.1667, 0.1667, 0.1229], ["N", 0.3333, 0.5, 0.1229], ["N", 0.5, 0.8333, 0.1229], ["N", 0.5, 0.3333, 0.1229], ["N", 0.6667, 0.6667, 0.1229], ["N", 0.8333, 1.0, 0.1229], ["N", 0.6667, 0.1667, 0.1229], ["N", 0.8333, 0.5, 0.1229], ["N", 0.0, 0.8333, 0.1229], ["N", 1.0, 0.3333, 0.1229], ["Ga", 0.1667, 0.6667, 0.1641], ["Ga", 0.3333, 1.0, 0.1641], ["Ga", 0.1667, 0.1667, 0.1641], ["Ga", 0.3333, 0.5, 0.1641], ["Ga", 0.5, 0.8333, 0.1641], ["Ga", 0.5, 0.3333, 0.1641], ["Ga", 0.6667, 0.6667, 0.1641], ["Ga", 0.8333, 1.0, 0.1641], ["Ga", 0.6667, 0.1667, 0.1641], ["Ga", 0.8333, 0.5, 0.1641], ["Ga", 0.0, 0.8333, 0.1641], ["Ga", 1.0, 0.3333, 0.1641], ["N", 0.0, 0.5, 0.1776], ["N", 0.1667, 0.8333, 0.1776], ["N", 0.0, 0.0, 0.1776], ["N", 0.1667, 0.3333, 0.1776], ["N", 0.3333, 0.6667, 0.1776], ["N", 0.3333, 0.1667, 0.1776], ["N", 0.5, 0.5, 0.1776], ["N", 0.6667, 0.8333, 0.1776], ["N", 0.5, 0.0, 0.1776], ["N", 0.6667, 0.3333, 0.1776], ["N", 0.8333, 0.6667, 0.1776], ["N", 0.8333, 0.1667, 0.1776], ["Ga", 0.0, 0.5, 0.2189], ["Ga", 0.1667, 0.8333, 0.2189], ["Ga", 0.0, 0.0, 0.2189], ["Ga", 0.1667, 0.3333, 0.2189], ["Ga", 0.3333, 0.6667, 0.2189], ["Ga", 0.3333, 0.1667, 0.2189], ["Ga", 0.5, 0.5, 0.2189], ["Ga", 0.6667, 0.8333, 0.2189], ["Ga", 0.5, 0.0, 0.2189], ["Ga", 0.6667, 0.3333, 0.2189], ["Ga", 0.8333, 0.6667, 0.2189], ["Ga", 0.8333, 0.1667, 0.2189], ["N", 0.1667, 0.6667, 0.2323], ["N", 0.3333, 1.0, 0.2323], ["N", 0.1667, 0.1667, 0.2323], ["N", 0.3333, 0.5, 0.2323], ["N", 0.5, 0.8333, 0.2323], ["N", 0.5, 0.3333, 0.2323], ["N", 0.6667, 0.6667, 0.2323], ["N", 0.8333, 1.0, 0.2323], ["N", 0.6667, 0.1667, 0.2323], ["N", 0.8333, 0.5, 0.2323], ["N", 0.0, 0.8333, 0.2323], ["N", 1.0, 0.3333, 0.2323], ["H", 0.3333, 1.0, 0.2538], ["H", 0.1667, 0.1667, 0.2538], ["H", 0.3333, 0.5, 0.2538], ["H", 0.5, 0.8333, 0.2538], ["H", 0.6667, 0.6667, 0.2538], ["H", 0.6667, 0.1667, 0.2538], ["H", 0.8333, 0.5, 0.2538], ["H", 0.0, 0.8333, 0.2538], ["H", 1.0, 0.3333, 0.2538], ["In", 0.0037, 0.35, 0.9424], ["In", 0.665, 0.4784, 0.9368], ["O", 0.6851, 0.6766, 0.6817], ["O", 0.8214, 0.1654, 0.8617], ["Er", 0.7855, 0.3339, 0.8786], ["In", 0.2126, 0.5354, 0.8853], ["O", 0.5006, 0.8184, 0.91], ["O", 0.544, 0.8955, 0.7828], ["O", 0.1635, 0.6697, 0.9081], ["O", 0.1095, 0.1155, 0.7303], ["O", 0.2004, 0.8803, 0.7373], ["In", 0.8978, 0.2073, 0.8218], ["O", 0.3216, 0.4829, 0.689], ["Er", 0.4087, 0.834, 0.8212], ["Er", 0.1777, 0.8415, 0.8793], ["O", 0.6964, 0.6064, 0.805], ["O", 0.5077, 0.0045, 0.6294], ["O", 0.8208, 0.4879, 0.9105], ["In", 0.0793, 0.6007, 0.8207], ["O", 0.9849, 0.8199, 0.686], ["In", 0.7027, 0.0473, 0.7036], ["O", 0.3214, 0.163, 0.959], ["O", 0.1752, 0.1919, 0.6803], ["O", 0.3415, 0.6638, 0.9635], ["O", 0.1668, 0.6706, 0.6803], ["In", 0.654, 0.9795, 0.8846], ["O", 0.0222, 0.8282, 0.9071], ["In", 0.1519, 0.9976, 0.9339], ["Er", 0.9945, 0.1613, 0.6534], ["Er", 0.5104, 0.6407, 0.7099], ["Er", 0.2199, 0.33, 0.8099], ["O", 0.9864, 0.994, 0.6296], ["O", 0.4413, 0.647, 0.8098], ["O", 0.6484, 0.3164, 0.9619], ["O", 0.6733, 0.8323, 0.6281], ["O", 0.4835, 0.9917, 0.9622], ["O", 0.8434, 0.1676, 0.9605], ["In", 0.183, 0.5158, 0.6577], ["In", 0.1561, 0.0099, 0.7006], ["Er", 0.0231, 0.7805, 0.768], ["O", 0.3719, 0.2728, 0.8229], ["O", 0.5728, 0.8523, 0.8485], ["O", 0.5604, 0.3034, 0.7648], ["In", 0.318, 0.8315, 0.7021], ["In", 0.4989, 0.6694, 0.938], ["Er", 0.673, 0.7916, 0.7908], ["O", 0.3847, 0.0131, 0.8011], ["O", 0.0657, 0.7967, 0.8129], ["O", 0.186, 0.1776, 0.9037], ["O", 0.6471, 0.6184, 0.871], ["In", 0.0256, 0.6948, 0.6531], ["O", 0.8364, 0.0053, 0.681], ["O", 0.8445, 0.1908, 0.6299], ["O", 0.7297, 0.2261, 0.8037], ["In", 0.4837, 0.1474, 0.6531], ["In", 0.8389, 0.3397, 0.6573], ["O", 0.3366, 0.6607, 0.6299], ["O", 0.91, 0.5223, 0.8482], ["In", 0.5078, 0.8329, 0.6455], ["O", 0.2407, 0.7002, 0.8522], ["O", 0.8216, 0.6502, 0.9595], ["O", 0.8404, 0.0005, 0.902], ["O", 0.6107, 0.3298, 0.852], ["In", 0.3388, 0.6057, 0.7691], ["In", 0.985, 0.6561, 0.9337], ["O", 0.6385, 0.1467, 0.9008], ["In", 0.6635, 0.5032, 0.6528], ["In", 0.1993, 0.0249, 0.8177], ["In", 0.3769, 0.9075, 0.7612], ["Er", 0.5381, 0.2367, 0.8082], ["O", 0.5026, 0.4983, 0.9597], ["O", 0.8422, 0.5203, 0.676], ["O", 0.8471, 0.1304, 0.738], ["O", 0.5543, 0.6506, 0.7558], ["O", 0.3523, 0.5129, 0.9119], ["O", 0.3187, 0.9787, 0.912], ["In", 0.6561, 0.5205, 0.7642], ["In", 0.7017, 0.1024, 0.7696], ["O", 0.8246, 0.032, 0.7943], ["In", 0.8281, 0.8415, 0.6555], ["O", 0.5214, 0.8476, 0.6888], ["O", 0.6691, 0.3315, 0.6307], ["O", 0.3596, 0.0392, 0.6916], ["O", 0.5019, 0.3244, 0.6767], ["Er", 0.5473, 0.2563, 0.7172], ["O", 0.341, 0.1757, 0.6295], ["O", 0.0013, 0.5107, 0.9618], ["O", 0.0139, 0.3404, 0.6813], ["O", 0.3726, 0.735, 0.734], ["O", 0.0032, 0.998, 0.9614], ["O", 0.1548, 0.826, 0.9603], ["O", 0.6124, 0.488, 0.721], ["O", 0.4998, 0.498, 0.6302], ["In", 0.4913, 0.6315, 0.8527], ["O", 0.3021, 0.4428, 0.8563], ["O", 0.0678, 0.1769, 0.8401], ["O", 0.8708, 0.5935, 0.7491], ["O", 0.5544, 0.0653, 0.7364], ["O", 0.0669, 0.409, 0.8124], ["O", 0.6699, 0.2026, 0.6854], ["Er", 0.3782, 0.2674, 0.8696], ["O", 0.0083, 0.5069, 0.6317], ["In", 0.01, 0.1662, 0.8816], ["In", 0.7419, 0.5518, 0.8441], ["Er", 0.5093, 0.1523, 0.9333], ["In", 0.8282, 0.9848, 0.9442], ["O", 0.2381, 0.7111, 0.7875], ["Er", 0.3316, 0.8156, 0.9376], ["In", 0.3384, 0.3352, 0.6543], ["O", 0.0199, 0.3549, 0.8986], ["O", 0.2748, 0.041, 0.8575], ["O", 0.137, 0.1178, 0.7891], ["O", 0.4882, 0.328, 0.9117], ["O", 0.6636, 0.8193, 0.9624], ["O", 0.1754, 0.3471, 0.6307], ["Er", 0.1416, 0.3142, 0.7159], ["In", 0.9665, 0.052, 0.762], ["O", 0.1774, 0.8467, 0.63], ["In", 0.8256, 0.6371, 0.7089], ["In", 0.3188, 0.3338, 0.9352], ["O", 0.2259, 0.3987, 0.7591], ["O", 0.8632, 0.8351, 0.7637], ["O", 0.8367, 0.6749, 0.6304], ["O", 0.1624, 0.3303, 0.9611]]}, "definitions": "The barrier for holes is the channel's valence edge less the insulator's, and that for electrons is the insulator's conduction edge less the channel's. By our own rule, the glass's valence edge passes over one filled level for every 20 anions, which in oxides usually puts it 0.2 to 0.7 eV under the highest, and with nitrogen can put it further. Its conduction edge passes over up to as many empty levels that are spread over fewer than ten atoms.", "run_times": ["r²SCAN and HSE06 on the channel's crystal in our DFT code (4 atoms): 11 s on 16 vCPUs (Intel Xeon).", "melt, quench and vibrations of the glass with PET-MAD, 6 runs (110 atoms): 1,863 to 2,086 s each on 4 vCPUs (AMD EPYC).", "r²SCAN relaxation of the glass in our DFT code, 6 runs (110 atoms): 272 to 1,212 s each on 16 vCPUs (Intel Xeon).", "levels of the glass in our DFT code, once with HSE06 and twice with dielectric-dependent PBE0, 6 runs (110 atoms): 610 to 817 s each on 16 vCPUs (Intel Xeon).", "melt and quench of the insulator on the channel with PET-MAD, 10 runs (292 atoms): 490 to 2,083 s each on 16 vCPUs (AMD EPYC, Intel Xeon).", "r²SCAN relaxation of the stack in our DFT code, 10 runs (382 atoms): 544 to 1,823 s each on 16 vCPUs (Intel Xeon)."]}